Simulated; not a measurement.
{"formula": "TaWRh6", "space_group": "P4/mmm", "property": "Bader charges", "method": {"name": "r²SCAN, with Bader's analysis of the density", "program": "our DFT code", "known_error": "In our tests on over 100 crystals, our DFT code's and VASP's mean charges of an element differed by 0.01 e in the median, and by about 0.3 e at most, in perchlorates, where our DFT code's match a calculation with all the electrons."}, "notes": ["A Bader charge is not an oxidation state: in a salt it's usually smaller, and in an alloy it also counts how the atoms share the space.", "Our own script averages the atoms' charges, and gives any maximum of the density on a bond between two like atoms of a non-metal or metalloid to those atoms.", "Electrons between the atoms, as in an electride, count as an atom's unless the density has a maximum there.", "The values leave out spin–orbit coupling."], "values": {"mean_charges_e": {"Ta": 1.59, "W": 1.12, "Rh": -0.45}, "mean_basin_volumes_Å3": {"Ta": 12.2, "W": 13.2, "Rh": 14.8}}, "structure": {"cell": {"a": 5.443, "c": 3.848}, "sites": [["Ta", "1a", 0, 0, 0], ["W", "1c", 0.5, 0.5, 0], ["Rh", "2f", 0, 0.5, 0], ["Rh", "4k", 0.2536, 0.2536, 0.5]], "relaxed_in": "r²SCAN", "starting_structure": "a calculated one from the Alexandria database"}, "ground_state": {"method": "r²SCAN", "program": "our DFT code", "energy_above_hull_meV_per_atom": 16, "magnetic_order": "none"}, "run_times": {"this_property": ["Our DFT code, r²SCAN single point with Bader charges (8 atoms, 784 k-points): 25 s on 4 vCPUs (AMD EPYC)."]}}